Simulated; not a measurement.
{"formula": "Te4O9", "space_group": "R-3", "property": "point defect", "of": {"defect": "O vacancy", "site": ["O", "18f", 0.0187, 0.1736, 0.2593]}, "method": {"name": "DD-RSH-CAM supercell at one k-point, with the atoms held where r²SCAN+rVV10 left them after a search in PBEsol, and corrected for its size", "program": "VASP 6.6.1, with our DFT code for the band gap and the permittivities, and pydefect 0.10.1 for the correction", "known_error": "Seven anion vacancies' levels were 0.2 eV from measured ones on average."}, "notes": ["Charges from +2 to −2 were calculated, in a supercell of 104 atoms whose images lie 11.8 Å apart. There, at one mean-value k-point, away from Γ, VASP relaxed 18 defect structures with PBEsol, and then, with r²SCAN+rVV10, the best at each charge that the defect held. A relaxation stops, often at its first step in the second functional, once it is predicted to gain under 4 meV more in the first or 8 meV in the second, and that gain is counted. One that runs out of steps may have up to 50 meV left. The size correction (after Kumagai and Oba) uses a static permittivity of 7 to 22 by axis. Of three sites it is on the one that is lowest at a charge of 0, by 0.33 and 0.72 eV in PBEsol. Its other charges were started only there, and on another site its levels may differ.", "Only the nearest neighbours are listed, so longer bonds may be left out.", "In our tests on nine oxides of Zn, Cd or main-group metals, DD-RSH-CAM's gap was always wider than the measured one, by 0.7 eV on average. So this gap may be too wide, and levels may lie nearer one edge or both than is given.", "The remaining notes are on the crystal's structure and ground state.", "The gap in r²SCAN+rVV10 is typically 20 to 30% too narrow, by our tests."], "caution": "Some of these results are doubtful; see the notes after them.", "structure": {"cell": {"a": 9.327, "c": 14.463}, "sites": [["Te", "6c", 0, 0, 0.1817], ["Te", "18f", 0.0214, 0.2847, 0.5808], ["O", "18f", 0.0187, 0.1736, 0.2593], ["O", "18f", 0.0303, 0.7713, 0.5461], ["O", "18f", 0.0328, 0.1795, 0.9004]], "relaxed_in": "r²SCAN+rVV10", "starting_structure": "a measured one from the Crystallography Open Database"}, "values": {"host_band_gap_eV": 4.45, "stable_charges": null, "transition_levels": [{"charges": "+2/0", "above_valence_band_eV": 2.17, "below_conduction_band_eV": 2.28}, {"charges": "0/-2", "above_valence_band_eV": null, "below_conduction_band_eV": null}]}, "ground_state": {"method": "r²SCAN+rVV10", "program": "our DFT code", "energy_above_hull_meV_per_atom": 0, "magnetic_order": "none"}, "notes_on_the_results": {"notes": ["VASP then ran DD-RSH-CAM on five of the defect's structures and on the perfect cell, with the atoms held. Those are the states that were stable in r²SCAN or might become so, and the hybrid hasn't tested any other charge. The valence-band top is the perfect cell's highest level, moved by r²SCAN's step from its k-point to the true top, and the gap of 4.4 eV is DD-RSH-CAM's by our DFT code. These values leave out spin–orbit coupling, which hardly changes the ground state's gap. DD-RSH-CAM's share of exact exchange falls from 100% at short range to 22% at long range, which is the inverse of the crystal's electronic permittivity, and is half way between at 0.4 Å.", "The study in r²SCAN has these doubts. At a charge of −2, but for the move of the conduction-band bottom to HSE06's, electrons are bound hardly more deeply than in the perfect crystal, if at all, and may lie on the host. So that charge isn't counted. A separate search, for the crystal's doping limits, found this defect lower, with a formation energy at the valence-band top of −2.03 eV at a charge of +2, though perhaps on another site. So a stable charge or a level may be missing or wrong here. Whether a charge more negative than 0 is stable isn't known, since that turns on an energy that this method can't give. The hybrid ran only on its structures, so a level beside a charge of −2 isn't settled here either.", "As the Fermi level rises through the gap, the defect's charge seems to go from +2 to 0, then −2. (+2/0) lies 2.17 eV above the valence-band top and 2.28 eV below the conduction-band bottom. It takes more than one electron at once (negative U), and there the charge +1 lies 0.18 eV higher. (0/−2) isn't settled, and came out 3.63 eV above the valence-band top and 0.82 eV below the conduction-band bottom. It takes more than one electron at once (negative U), and there the charge −1 lies 0.40 eV higher.", "Counting from the valence-band top, the study from r²SCAN+rVV10's energies, in HSE06's gap of 3.6 eV, has (+2/0) at 1.59 eV; (0/−2) at 2.87 eV. That puts (+2/0) 1.98 eV and (0/−2) 0.71 eV below HSE06's conduction-band bottom. Not all of that study's levels are settled.", "At a charge of 0, its 2 nearest Te (at first 1.90 to 2.03 Å away) move by up to 0.1 Å outwards and 0.2 Å inwards. At a charge of −2, one O atom nearby moves 1.0 Å, to lie between two empty sites, and then has 1 Te at 1.82 Å. At a charge of +2, its 2 nearest Te (at first 1.90 to 2.03 Å away) move about 0.35 Å outwards.", "At a charge of −2, DD-RSH-CAM leaves a force of 1.3 eV/Å, net of any in the perfect cell, on an atom, so that state might gain up to some tenths of an eV by relaxing."]}, "run_times": {"this_property": ["Our DFT code, r²SCAN DFPT permittivity and Born charges with their ground state (26 atoms, 50 k-points, 72-point k-mesh for the field's response in a reduced basis): 4.8 min on 16 vCPUs (AMD EPYC).", "Our DFT code, RPA@r²SCAN dielectric matrix at one q-point with its ground state (26 atoms, 4 k-points, 1,515 empty bands, 150 eV screening cutoff): 52 s on 16 vCPUs (AMD EPYC).", "Our DFT code, DD-RSH-CAM single point (26 atoms, 32 k-points): 78 s on 16 vCPUs (AMD EPYC).", "Our DFT code, DD-RSH-CAM's screened stand-in single point with band energies (26 atoms, 32 k-points, bands at 1 k-point): 82 s on 16 vCPUs (AMD EPYC).", "Our DFT code, r²SCAN single point (26 atoms, 32 k-points): 16 s on 4 vCPUs (Intel Xeon).", "Our DFT code, r²SCAN single point (26 atoms, 5×5×5 k-mesh): 8 s on 16 vCPUs (Intel Xeon).", "Our DFT code, r²SCAN single point with band energies, 3 runs (26 atoms, 32 k-points): from 12 s (bands at 15 k-points) to 16 s (bands at 48 k-points) on 16 vCPUs (AMD EPYC), summing to 43 s.", "Our DFT code, r²SCAN single point with band energies (26 atoms, 50 k-points, bands at 4 k-points): 10 s on 4 vCPUs (AMD EPYC).", "Our DFT code, HSE06 single point with band energies (26 atoms, 32 k-points, bands at 1 k-point): 55 s on 16 vCPUs (AMD EPYC).", "Our DFT code, r²SCAN DFPT Γ-point phonons, permittivity and Born charges with their ground state (26 atoms, 50 k-points, 72-point k-mesh for the field's response in a reduced basis): 12 min on 16 vCPUs (AMD EPYC).", "pydefect, finite-size charge corrections, 20 runs: 2 to 3 s each on 4 vCPUs (Intel Xeon), summing to 45 s.", "Its runs, timed or not, include those on the perfect crystal, and the semilocal search for the defect's structures."]}}